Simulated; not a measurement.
{"formula": "SiC", "crystal": "4H-SiC", "space_group": "P6_3mc", "property": "how much a point defect lowers the lattice thermal conductivity", "of": {"defect": "Sb on Si's site", "site": "2b (0.3333, 0.6667, 0.25)", "charge": 1, "unpaired_electrons": 0, "guest's_distance_from_that_site_in_r²SCAN_Å": 0.0, "masses_amu": {"Sb": 121.8, "Si": 28.1}, "1e20_per_cm3_as_percent_of_the_atoms": 0.1}, "series": ["Defects on Si's site in 4H-SiC, at a charge of +1, as scatterers of heat", "Sb on Si's site in 4H-SiC, at each charge, as a scatterer of heat", "Sb on Si's site in different crystals, at a charge of +1, as a scatterer of heat"], "method": {"programs": "VASP 6.6.1 for the forces, phono3py 4.13 for three-phonon scattering and the Boltzmann equation, FourPhonon 1.3 for four-phonon scattering, and our own scripts for the sum over the three lowest branches, isotope scattering (by Tamura's formula), relaxations, force constants and T-matrix", "steps": ["The defect's spin and starting structure were taken from a separate search of ours in VASP, among several structures. By that search's energies in r²SCAN, set against HSE06's band edges, this is its stable charge for Fermi levels from 0 to 3.09 eV above the valence-band top, in a gap of 3.14 eV.", "It was relaxed in r²SCAN in supercells of 72 and 256 sites, and from r²SCAN's structure in HSE06 and in PBEsol in 72, each at that method's own lattice constants, in a uniform background charge. Since one k-point can distort a defect in the small supercell, r²SCAN relaxed it there with 3 symmetric ones, and the force that one alone then leaves was taken out of the other two methods' relaxations. Its distances and stretching constants are given for the large supercell in r²SCAN, and for the small one in the other two.", "In each of those, force constants were calculated for the guest and its first neighbours, and for any far-moved or spin-bearing atoms and their neighbours, by moves of ±0.02 Å, with symmetry used for equivalent atoms. In r²SCAN's small supercell that was done for the nearest 17 atoms, out to about the second neighbours, and every method takes the outer ones' part from there. HSE06 and PBEsol take the change from the small supercell to the large one from r²SCAN. Further out, to about 8 Å, the change in the force constants comes from the defect's strain and the pure crystal's third-order constants.", "Each phonon's rate of scattering is the T-matrix's, which holds to all orders for one defect in an endless crystal (after Mingo and others, 2010). It's averaged over the defect's orientations, multiplied by the concentration, and added to the phonon's other rates. A rate that is given for a frequency is a weighted mean over the phonons within about 12% of it, each scaled to it as the fourth power (or within about 20% and as the square, for the pure crystal's). So near a sharp resonance it can be far from the rate at that very frequency. Mass and bonds interfere, so their separate parts don't add up to the whole. A resonance here is a frequency at which one scattering channel's phase shift rises through an odd multiple of π/2, where that channel scatters as strongly as it can. It may be sharp or very broad, and is counted only if the shift goes on by at least 0.1π before it falls back. The shifts are found with the crystal's spectrum smoothed over about 0.2% of its highest frequency, so a resonance that needs a sharper feature of that spectrum, such as a flat band's edge, isn't counted. In 200 tests on coarser grids of frequencies and wavevectors, 96% gave the same result within 3%. In the others the lowest resonance moved by up to 60%, or was found on only one grid.", "The pure crystal was relaxed in each method, at 0 K and with no thermal expansion. HSE06's was relaxed in r²SCAN with the hybrid's change in the forces and stress added, as found in a supercell of 72 atoms.", "Its harmonic force constants come from moving each atom by ±0.02 Å, in r²SCAN in a supercell of 256 atoms. HSE06's and PBEsol's are those, plus the method's own difference from r²SCAN in 72 atoms. Each supercell has one k-point, away from Γ, and a cutoff of 420 eV. The dipoles' long-range part has VASP's Born charges in PBEsol, and the electronic permittivity in r²SCAN from our DFT code. It's multiplied by 1.02 in HSE06 and 0.92 in PBEsol, as fitted to their distant force constants.", "Its third- and fourth-order constants were fitted to the forces in small, randomly shaken supercells, in r²SCAN and in PBEsol. HSE06 has no fit of its own. It takes r²SCAN's, with the third order multiplied by 1.03, the ratio of the two methods' cubic forces in one shaken supercell.", "The conductivity is the lattice's alone, with three-phonon, four-phonon and natural isotope scattering, and is a mean over directions unless one is named. Relaxation times were summed over a mesh of 3,703 wavevectors, except in the three lowest branches, which our own script summed over 6,000 distinct ones that crowd towards Γ. There the three- and four-phonon rates are interpolated, with the three-phonon ones near Γ calculated on meshes two and four times as fine. For longer waves than were calculated, both are taken to fall as the square of the frequency. What the full solution of the Boltzmann equation adds to the relaxation times' result was taken from a mesh of 1,125 wavevectors, and the tunnelling between branches was added."], "known_error": "This method missed our pass mark against measurements at 300 K. For 11 impurities that give few free carriers, r²SCAN's added thermal resistivity is typically off by a factor of 1.6, either way, where the mark was 1.5. The worst three are off by 2.5 to 3, and the conductivity itself typically by 22%. Of 21 pairs of their samples that differ clearly, 15 are in the right order. A twelfth impurity gave no result. It's much worse for dopants that give free carriers. For five in Si, 3C-SiC and GaN, the measured added resistivity is typically four times r²SCAN's, and can be far more, probably because the carriers' own scattering is left out. So these values aren't those of a crystal with that many free carriers. The change in the force constants is cut off beyond the nearest atoms, in every method alike. Against r²SCAN's own forces for a frozen sound wave, on ten dopants, that put the bonds' part of the scattering off by about 10% in the middle of the acoustic band, and by a typical factor of 1.5 (2.7 at worst) at the lowest frequencies tested, either way. Against published calculations of 12 defects, r²SCAN's added resistivity is within 40% for nine. For three shallow dopants it's about two to four times smaller than theirs, which we haven't explained."}, "results": {"r²SCAN": {"mean_conductivity_at_300_K_without_free_carriers_W_per_m_K": {"pure": 412, "1e17 per cm³": 408, "1e18 per cm³": 383, "1e19 per cm³": 296, "1e20 per cm³": 155, "1e21 per cm³": 49.4}, "defects_per_cm3_that_lower_it_by": {"a tenth": 1.6e+18, "half": 4.5e+19}, "with_1e20_defects_per_cm3": {"fall_at_300_K_percent": 62, "added_thermal_resistivity_at_300_K_m_K_per_kW": 4.0, "conductivity_at_300_K_with_part_of_the_scattering_W_per_m_K": {"the change of mass alone": 156, "the change of the bonds alone": 347}, "other_conductivities_W_per_m_K": {"across c, at 300 K": {"pure": 438, "with_defects": 160}, "along c, at 300 K": {"pure": 360, "with_defects": 145}, "at 200 K": {"pure": 898, "with_defects": 232}, "at 400 K": {"pure": 260, "with_defects": 119}, "at 600 K": {"pure": 150, "with_defects": 83.8}, "with boundaries that limit free paths to 20 nm, at 300 K": {"pure": 32.1, "with_defects": 25.6}, "with boundaries that limit free paths to 100 nm, at 300 K": {"pure": 93.8, "with_defects": 54.0}, "with boundaries that limit free paths to 1000 nm, at 300 K": {"pure": 233, "with_defects": 86.9}}, "below_which_half_of_the_heat_is_carried_by_relaxation_times_at_300_K": {"frequency_THz": {"pure": 5.1}, "free_path_nm": {"pure": 700}}, "mean_scattering_rates_of_phonons_at_300_K_per_ns": {"2 THz": {"by_the_defects": 1.1, "by_their_mass_alone": 1.0, "by_their_bonds_alone": 0.012, "in_the_pure_crystal": 1.9}, "3 THz": {"by_the_defects": 10, "by_their_mass_alone": 8.2, "by_their_bonds_alone": 0.084, "in_the_pure_crystal": 6.6}, "4 THz": {"by_the_defects": 95, "by_their_mass_alone": 60, "by_their_bonds_alone": 0.35, "in_the_pure_crystal": 6.6}, "6 THz": {"by_the_defects": 230, "by_their_mass_alone": 320, "by_their_bonds_alone": 3.4, "in_the_pure_crystal": 22}, "8 THz": {"by_the_defects": 74, "by_their_mass_alone": 78, "by_their_bonds_alone": 30, "in_the_pure_crystal": 30}, "12 THz": {"by_the_defects": 66, "by_their_mass_alone": 65, "by_their_bonds_alone": 19, "in_the_pure_crystal": 100}}}, "lowest_resonance": {"frequency_THz": 5.0}, "the_guest's_neighbours": [{"to": "4 C", "distance_Å": 2.06, "stretching_constant_eV_per_Å2": 13.5}], "Si's_neighbours_in_the_pure_crystal": [{"to": "4 C", "distance_Å": 1.89, "stretching_constant_eV_per_Å2": 10.0}], "principal_stiffnesses_against_moving_that_atom_alone_eV_per_Å2": {"Sb": [29.2, 30.1, 30.1], "Si in the pure crystal": [25.7, 26.5, 26.5]}}, "HSE06": {"mean_conductivity_at_300_K_without_free_carriers_W_per_m_K": {"pure": 454, "1e17 per cm³": 449, "1e18 per cm³": 416, "1e19 per cm³": 316, "1e20 per cm³": 163, "1e21 per cm³": 51.1}, "defects_per_cm3_that_lower_it_by": {"a tenth": 1.3e+18, "half": 3.9e+19}, "with_1e20_defects_per_cm3": {"fall_at_300_K_percent": 64, "added_thermal_resistivity_at_300_K_m_K_per_kW": 3.9, "conductivity_at_300_K_with_part_of_the_scattering_W_per_m_K": {"the change of mass alone": 164, "the change of the bonds alone": 382}, "other_conductivities_W_per_m_K": {"across c, at 300 K": {"pure": 482, "with_defects": 168}, "along c, at 300 K": {"pure": 396, "with_defects": 152}, "at 200 K": {"pure": 973, "with_defects": 239}, "at 400 K": {"pure": 287, "with_defects": 126}, "at 600 K": {"pure": 165, "with_defects": 88.9}, "with boundaries that limit free paths to 20 nm, at 300 K": {"pure": 33.0, "with_defects": 26.3}, "with boundaries that limit free paths to 100 nm, at 300 K": {"pure": 98.2, "with_defects": 55.9}, "with boundaries that limit free paths to 1000 nm, at 300 K": {"pure": 251, "with_defects": 90.2}}, "below_which_half_of_the_heat_is_carried_by_relaxation_times_at_300_K": {"frequency_THz": {"pure": 5.1}, "free_path_nm": {"pure": 820}}, "mean_scattering_rates_of_phonons_at_300_K_per_ns": {"2 THz": {"by_the_defects": 1.1, "by_their_mass_alone": 1.0, "by_their_bonds_alone": 0.012, "in_the_pure_crystal": 1.8}, "3 THz": {"by_the_defects": 9.9, "by_their_mass_alone": 8.2, "by_their_bonds_alone": 0.08, "in_the_pure_crystal": 6.0}, "4 THz": {"by_the_defects": 92, "by_their_mass_alone": 60, "by_their_bonds_alone": 0.34, "in_the_pure_crystal": 5.9}, "6 THz": {"by_the_defects": 240, "by_their_mass_alone": 320, "by_their_bonds_alone": 3.2, "in_the_pure_crystal": 20}, "8 THz": {"by_the_defects": 75, "by_their_mass_alone": 78, "by_their_bonds_alone": 28, "in_the_pure_crystal": 30}, "12 THz": {"by_the_defects": 66, "by_their_mass_alone": 66, "by_their_bonds_alone": 18, "in_the_pure_crystal": 91}}}, "lowest_resonance": {"frequency_THz": 5.1}, "the_guest's_neighbours": [{"to": "3 C", "distance_Å": 2.04, "stretching_constant_eV_per_Å2": 15.0}, {"to": "1 C", "distance_Å": 2.05, "stretching_constant_eV_per_Å2": 14.1}], "Si's_neighbours_in_the_pure_crystal": [{"to": "4 C", "distance_Å": 1.88, "stretching_constant_eV_per_Å2": 10.5}], "principal_stiffnesses_against_moving_that_atom_alone_eV_per_Å2": {"Sb": [30.4, 31.2, 31.2], "Si in the pure crystal": [26.4, 27.1, 27.1]}}, "PBEsol": {"mean_conductivity_at_300_K_without_free_carriers_W_per_m_K": {"pure": 415, "1e17 per cm³": 409, "1e18 per cm³": 377, "1e19 per cm³": 285, "1e20 per cm³": 150, "1e21 per cm³": 47.9}, "defects_per_cm3_that_lower_it_by": {"a tenth": 1.2e+18, "half": 3.9e+19}, "with_1e20_defects_per_cm3": {"fall_at_300_K_percent": 64, "added_thermal_resistivity_at_300_K_m_K_per_kW": 4.3, "conductivity_at_300_K_with_part_of_the_scattering_W_per_m_K": {"the change of mass alone": 151, "the change of the bonds alone": 346}, "other_conductivities_W_per_m_K": {"across c, at 300 K": {"pure": 440, "with_defects": 154}, "along c, at 300 K": {"pure": 363, "with_defects": 140}, "at 200 K": {"pure": 888, "with_defects": 220}, "at 400 K": {"pure": 262, "with_defects": 115}, "at 600 K": {"pure": 151, "with_defects": 80.7}, "with boundaries that limit free paths to 20 nm, at 300 K": {"pure": 31.6, "with_defects": 25.2}, "with boundaries that limit free paths to 100 nm, at 300 K": {"pure": 92.0, "with_defects": 53.1}, "with boundaries that limit free paths to 1000 nm, at 300 K": {"pure": 230, "with_defects": 84.8}}, "below_which_half_of_the_heat_is_carried_by_relaxation_times_at_300_K": {"frequency_THz": {"pure": 4.9}, "free_path_nm": {"pure": 850}}, "mean_scattering_rates_of_phonons_at_300_K_per_ns": {"2 THz": {"by_the_defects": 1.4, "by_their_mass_alone": 1.2, "by_their_bonds_alone": 0.016, "in_the_pure_crystal": 2.2}, "3 THz": {"by_the_defects": 13, "by_their_mass_alone": 10, "by_their_bonds_alone": 0.11, "in_the_pure_crystal": 6.0}, "4 THz": {"by_the_defects": 160, "by_their_mass_alone": 86, "by_their_bonds_alone": 0.49, "in_the_pure_crystal": 5.8}, "6 THz": {"by_the_defects": 160, "by_their_mass_alone": 230, "by_their_bonds_alone": 5.0, "in_the_pure_crystal": 23}, "8 THz": {"by_the_defects": 71, "by_their_mass_alone": 69, "by_their_bonds_alone": 41, "in_the_pure_crystal": 35}, "12 THz": {"by_the_defects": 60, "by_their_mass_alone": 63, "by_their_bonds_alone": 13, "in_the_pure_crystal": 100}}}, "lowest_resonance": {"frequency_THz": 4.7}, "the_guest's_neighbours": [{"to": "3 C", "distance_Å": 2.06, "stretching_constant_eV_per_Å2": 14.0}, {"to": "1 C", "distance_Å": 2.07, "stretching_constant_eV_per_Å2": 13.0}], "Si's_neighbours_in_the_pure_crystal": [{"to": "4 C", "distance_Å": 1.89, "stretching_constant_eV_per_Å2": 10.1}], "principal_stiffnesses_against_moving_that_atom_alone_eV_per_Å2": {"Sb": [27.7, 28.5, 28.5], "Si in the pure crystal": [24.6, 25.3, 25.3]}}}, "agreement": "At 300 K, 1e20 of these defects per cm³ lower the mean conductivity by 62% in r²SCAN, 64% in HSE06 and 64% in PBEsol. So the methods agree closely on the added resistivity, whose largest value is 1.08 times the smallest. Beside that of the Si that it replaces, the guest's mean stiffness is 14% higher in r²SCAN, 15% higher in HSE06 and 13% higher in PBEsol. In every method the change of mass alone scatters more than that of the bonds. The lowest resonance is at 5.0 THz in r²SCAN, 5.1 THz in HSE06 and 4.7 THz in PBEsol.", "structure": {"host": {"cell_in_Å": {"r²SCAN": {"a": 3.076, "c": 10.071}, "HSE06": {"a": 3.069, "c": 10.048}, "PBEsol": {"a": 3.079, "c": 10.08}}, "sites_in_r²SCAN": [["Si", "2a", 0.0, 0.0, 0.0], ["Si", "2b", 0.3333, 0.6667, 0.25], ["C", "2a", 0.0, 0.0, 0.1874], ["C", "2b", 0.3333, 0.6667, 0.4381]], "starting_structure": "a calculated one from the Alexandria database"}, "the_guest's_place_in_r²SCAN_as_fractions_of_the_cell": [0.333, 0.666, 0.25], "nearby_atoms_in_r²SCAN_in_Å_from_the_guest_with_x_along_a_and_y_in_the_plane_of_a_and_b": [["Sb", 0.0, 0.0, 0.0], ["C", 0.0, -1.94, -0.7], ["C", -1.68, 0.97, -0.7], ["C", 1.68, 0.97, -0.7], ["C", 0.0, 0.0, 2.07], ["Si", -1.56, 2.72, 0.0], ["Si", 1.57, -2.71, 0.0], ["Si", 3.13, 0.0, 0.0], ["Si", 1.57, 2.71, 0.0], ["Si", -3.13, 0.0, 0.0], ["Si", -1.56, -2.71, 0.0], ["Si", 0.0, -1.81, -2.58], ["Si", 0.0, -1.81, 2.57], ["Si", -1.56, 0.9, -2.58], ["Si", -1.57, 0.91, 2.57], ["Si", 1.56, 0.9, -2.58], ["Si", 1.57, 0.91, 2.57]]}, "notes": {"on all the methods": ["These values are for this defect alone, spread at random, with no clusters or precipitates. The higher concentrations may be far more than the crystal can dissolve.", "A charged defect comes with free carriers or with other defects that balance its charge, and their own scattering is left out, as is any heat that carriers conduct. For a shallow dopant, the free carriers can scatter more than the dopant does.", "The charge's pull on the ions is included only within the supercell. In 16 tests in r²SCAN, carrying it on to 11 Å by Coulomb's law typically raised the added resistivity by about 10% (from −4 to +21%), so it's probably a little low here, unless other charges screen that pull. The rates at the lowest frequencies typically rose by half, and at most nearly threefold, while some others fell. In 56 more tests it moved the lowest resonance by over 10% in about a tenth, and at most by a factor of two.", "Spin–orbit coupling is left out.", "In r²SCAN, the added resistivity at 1e20 per cm³ changes by 3.7% without the finest mesh of wavevectors, by relaxation times, and by 0.67% if the second neighbours' own force constants come from the strain alone.", "In the small supercell, one k-point leaves a force of up to 0.19 eV/Å in r²SCAN on the structure that was relaxed with several. So the defect feels its periodic images strongly there, and the other methods' differences from r²SCAN are less sure.", "The pure crystal's own force constants and scattering rates were calculated once beforehand, in 392 core-hours, which the runs below leave out.", "VASP prints its BRMIX warning once in a charged cell's first, rough run, since that starts from neutral atoms' density. That one is harmless."]}, "run_times": ["r²SCAN relaxation in VASP, 2 runs (72 to 256 atoms): 269 to 1,473 s each on 32 vCPUs (AMD EPYC, Intel Xeon).", "r²SCAN relaxation in VASP (72 atoms): 52 s on 16 vCPUs (AMD EPYC).", "r²SCAN force constants in VASP (72 atoms): 933 s on 16 vCPUs (AMD EPYC).", "the change in the force constants, and the supercell's stability, 4 runs: 1 to 2 s each on 4 vCPUs (AMD EPYC).", "r²SCAN force constants in VASP, 3 runs (256 atoms): 1,412 to 2,084 s each on 32 vCPUs (AMD EPYC, Intel Xeon).", "the T-matrix, and the Boltzmann equation in phono3py, 3 runs: 238 to 244 s each on 16 vCPUs (AMD EPYC, Intel Xeon).", "the scattering's phase shifts, for any resonances, 3 runs: 70 to 79 s each on 16 vCPUs (AMD EPYC, Intel Xeon).", "HSE06 relaxation in VASP (72 atoms): 292 s on 16 vCPUs (AMD EPYC).", "HSE06 force constants in VASP (72 atoms): 1,324 s on 16 vCPUs (AMD EPYC).", "PBEsol relaxation in VASP (72 atoms): 44 s on 16 vCPUs (AMD EPYC).", "PBEsol force constants in VASP (72 atoms): 383 s on 16 vCPUs (AMD EPYC)."]}